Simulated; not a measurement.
{"what": "The passage of one Ag atom through hexagonal bilayer SiO₂ with no defect.", "series": ["Metals through hexagonal bilayer SiO₂ with no defect (the metal changes)", "Ag through openings in hexagonal bilayer SiO₂ (the opening changes)", "Ag through sheets with no defect (the sheet changes)"], "method": "Plane-wave PAW DFT in our DFT code, with a smooth cutoff about 540 eV, Gaussian smearing of 0.01 eV, a dipole correction and a search for lower electronic states at each minimum and top. Structures, and every value that names no other method, are from r²SCAN+rVV10 on Γ alone, at its own lattice constant. The values of HSE06+rVV10, rev-vdW-DF2, RPBE are single points at those structures, and not their own minima or saddles. HSE06's rVV10 has our DFT code's own fitted damping. RPBE has no dispersion. The periodic cell is neutral, with one guest, and the sheet free-standing, with no substrate, metal film or field. Energies are static, with no zero-point or thermal terms, and with collinear spin and no spin–orbit coupling.", "search": "The learned potential PET-MAD-S 1.6 proposed the structures: it dropped the atom on up to ten spots of each face (or of one, where they're alike) and put it at 16 random places in the sheet, all within 3.2 Å of the cell's middle, and relaxed 3 ways through, of which 1 had its minima relaxed in DFT. The minima and tops given here were then relaxed in r²SCAN+rVV10, with every atom free and the cell fixed, the tops by a climbing elastic band. The atom was also dropped on any of the usual sites that those lacked in r²SCAN+rVV10 itself. The path is the lowest over all those hops, which may be joined through copies by symmetry. Hops that looked far lower than the highest weren't climbed. No path was tried on which the atom stays behind in place of one of the sheet's, so a lower route may exist.", "lab_check": "The barriers are unchecked, as we found no measured one for a metal's passage through a known opening. Against related measurements, mostly on supported sheets or bulk crystals, r²SCAN+rVV10 missed two of our marks. Taking a top under the free atom's energy plus 0.3 eV as passable, it gave 4 of 5 reported outcomes (3 of them inferred with DFT's help), but not the only one that was blocked, Au at bilayer silica. For K on graphene it gave a binding 46% (0.46 eV) stronger, and a height just over 7% lower, than those on graphite, against marks of 25% and 7%. It met our marks on 6 bond lengths in graphene's holes (1.2% off on average; 4 are EXAFS fits of N-doped carbon powders) and on adatoms' sites and magnetism (5 of 6 right, but not Co's site).", "known_errors": "The search can miss a lower path or minimum. A second one, with other random starts and twice the effort, moved 5 of 58 random cases' barriers by over 0.1 eV: one down by 0.4 eV (53%), and four up by 8 to 14%. Another learned potential led DFT to a barrier over 0.1 eV lower in 2 of 27 (by 4 to 5%), and to such a deeper minimum in 1 of 28 (by 7% of its binding). Cells about twice as large moved 10 barriers by 0.05 eV on average (1.5% of their mean, but 45% of the smallest), and their binding energies by up to 7%, though the cases that depend most on the k-mesh weren't among them. In 4 cases VASP, on the same structures, differed by up to 0.02 eV in the barrier (at most 8%) and up to 0.13 eV in the binding energy (29% of that one).", "definitions": "A minimum counts if the guest has pulled none of the sheet's atoms from its place, or else only where no other was found. A landing is the lowest such one that an atom dropped from that side relaxed into, which can lie within the sheet, or at which the proposed paths stopped at over 2.6 Å from the middle on that side, if the way from there has the same top. A barrier is the path's top over that landing, so it leaves out the energy to get away again afterwards. The binding energy is the free atom's and the empty sheet's, less that of the deepest minimum that counts, which needn't lie on the path. A height is over the sheet's middle plane, as that lies about the atom. The solid metal is fcc Ag.", "empty_sheet": {"cell": "Si28O56", "unstrained_lattice_constant_A": 5.262, "faces_are_alike": true, "widest_straight_channel_radius_to_the_nuclei_A": 2.62, "cell_moment_muB": {"r²SCAN+rVV10": 0.0, "HSE06+rVV10": 0.0, "rev-vdW-DF2": 0.0, "RPBE": 0.0}, "highest_filled_and_lowest_empty_level_from_the_upper_vacuum_eV": {"r²SCAN+rVV10": [-8.43, -2.34], "HSE06+rVV10": [-9.31, -2.25]}}, "free_atom_moment_muB": {"r²SCAN+rVV10": 1.0, "HSE06+rVV10": 1.0, "rev-vdW-DF2": 1.0, "RPBE": 1.0}, "energies": {"barrier_from_above_eV": {"r²SCAN+rVV10": 0.5, "HSE06+rVV10": 0.66, "rev-vdW-DF2": 0.66, "RPBE": 1.16}, "binding_energy_eV": {"r²SCAN+rVV10": 0.42, "HSE06+rVV10": 0.1, "rev-vdW-DF2": 0.07, "RPBE": -0.93}, "top_over_the_free_atom_eV": {"r²SCAN+rVV10": 0.26, "HSE06+rVV10": 0.53, "rev-vdW-DF2": 0.56, "RPBE": 1.45}, "top_over_the_deepest_minimum_eV": {"r²SCAN+rVV10": 0.69, "HSE06+rVV10": 0.63, "rev-vdW-DF2": 0.63, "RPBE": 0.52}, "deepest_minimum_over_the_solid_metal_eV": {"r²SCAN+rVV10": 2.74}, "top_over_the_solid_metal_eV": {"r²SCAN+rVV10": 3.43}}, "agreement": {"barrier_from_above": "The 4 functionals span 0.66 eV (132% of r²SCAN+rVV10's value), and agree on the sign.", "binding_energy": "The 4 functionals span 1.35 eV (321% of r²SCAN+rVV10's value), and differ in sign.", "top_over_the_free_atom": "The 4 functionals span 1.19 eV (458% of r²SCAN+rVV10's value), and agree on the sign."}, "rates": {"about": "log₁₀ of the passages a second of an atom at the upper landing, by Arrhenius's law with an assumed, and not calculated, attempt frequency of 10¹³ per second. It leaves out getting away on the far side, and the atom's leaving by easier ways.", "at_100_C": {"r²SCAN+rVV10": 6.2, "HSE06+rVV10": 4.1, "rev-vdW-DF2": 4.1, "RPBE": -2.7, "spread_in_decades": 8.9}, "at_400_C": {"r²SCAN+rVV10": 9.3, "HSE06+rVV10": 8.1, "rev-vdW-DF2": 8.1, "RPBE": 4.3, "spread_in_decades": 4.9}}, "landing_from_above": {"height_A": 4.1, "nearest_neighbours_A": {"O": [3.27, 3.27, 3.27, 3.28, 3.28, 3.28], "Si": [3.93, 3.93, 3.93, 3.93, 3.93, 3.93]}, "guest_hirshfeld_moment_muB": 0.83, "guest_bader_charge_e": 0.06, "largest_move_of_a_sheet_atom_A": 0.02, "cell_moment_muB": {"r²SCAN+rVV10": 1.0, "HSE06+rVV10": 1.0, "rev-vdW-DF2": 1.0, "RPBE": 1.0}, "highest_filled_and_lowest_empty_level_from_the_upper_vacuum_eV": {"r²SCAN+rVV10": [-4.59, -3.37], "HSE06+rVV10": [-4.62, -3.08]}}, "deepest_minimum": {"height_A": -0.01, "nearest_neighbours_A": {"O": [3.08, 3.08, 3.08, 3.08, 3.08, 3.08], "Si": [3.44, 3.44, 3.44, 3.44, 3.44, 3.44]}, "guest_hirshfeld_moment_muB": 0.57, "guest_bader_charge_e": 0.09, "largest_move_of_a_sheet_atom_A": 0.04, "cell_moment_muB": {"r²SCAN+rVV10": 1.0, "HSE06+rVV10": 1.0, "rev-vdW-DF2": 1.0, "RPBE": 1.0}, "highest_filled_and_lowest_empty_level_from_the_upper_vacuum_eV": {"r²SCAN+rVV10": [-5.01, -4.11], "HSE06+rVV10": [-5.3, -3.77]}}, "top_of_the_path": {"height_A": 2.33, "nearest_neighbours_A": {"O": [2.71, 2.71, 2.71, 2.71, 2.71, 2.71], "Si": [3.14, 3.14, 3.14, 3.14, 3.14, 3.14]}, "guest_hirshfeld_moment_muB": 0.51, "guest_bader_charge_e": 0.13, "largest_move_of_a_sheet_atom_A": 0.08, "cell_moment_muB": {"r²SCAN+rVV10": 1.0, "HSE06+rVV10": 1.0, "rev-vdW-DF2": 1.0, "RPBE": 1.0}, "highest_filled_and_lowest_empty_level_from_the_upper_vacuum_eV": {"r²SCAN+rVV10": [-3.95, -3.17], "HSE06+rVV10": [-4.18, -2.91]}, "energy_of_bending_the_sheet_alone_eV": 0.13}, "path": {"about": "From above to below, in r²SCAN+rVV10. Energies count from the landing from above, and the images' include the smearing's entropy.", "steps": [{"minimum_eV": 0.0, "height_A": 4.1, "nearest_neighbours_A": {"O": [3.27, 3.27, 3.27, 3.28, 3.28, 3.28], "Si": [3.93, 3.93, 3.93, 3.93, 3.93, 3.93]}}, {"hop": "climbed", "top_eV": 0.5, "images_height_A": [4.1, 3.28, 2.33, 1.35, 0.26, -0.76, -2.03, -3.05, -4.1], "images_eV": [0.0, 0.16, 0.5, 0.2, -0.17, -0.04, 0.46, 0.27, 0.0], "images_cell_moment_muB": [1.0, 1.0, 1.0, 1.0, 1.0, 1.0, 1.0, 1.0, 1.0], "its_dips_relaxed": [{"minimum_eV": -0.18, "height_A": -0.01, "nearest_neighbours_A": {"O": [3.08, 3.08, 3.08, 3.08, 3.08, 3.08], "Si": [3.44, 3.44, 3.44, 3.44, 3.44, 3.44]}}]}, {"minimum_eV": 0.0, "height_A": -4.1, "nearest_neighbours_A": {"O": [3.27, 3.27, 3.27, 3.28, 3.28, 3.28], "Si": [3.93, 3.93, 3.93, 3.93, 3.93, 3.93]}}]}, "structures": {"about": "Cartesian positions in Å, from r²SCAN+rVV10, of the guest and of 24 of the sheet's atoms about its way.", "cell": [[13.155, 4.557, 0.0], [-10.524, 9.114, 0.0], [0.0, 0.0, 18.0]], "empty": ["Si 0.00 3.04 1.61", "O 0.00 3.04 0.00", "Si 0.00 3.04 -1.61", "Si 2.63 1.52 1.61", "O 2.63 1.52 0.00", "Si 2.63 1.52 -1.61", "O 1.32 2.29 2.15", "O 1.31 2.26 -2.15", "O 2.62 0.00 2.15", "O 2.65 0.00 -2.15", "O -1.31 2.27 2.15", "O -1.32 2.29 -2.15", "Si -2.63 -1.52 1.61", "O -2.63 -1.52 0.00", "Si -2.63 -1.52 -1.61", "Si 0.00 -3.04 1.61", "O 0.00 -3.04 0.00", "Si 0.00 -3.04 -1.61", "O -1.31 -2.27 2.15", "O -1.32 -2.29 -2.15", "O -2.64 0.00 2.15", "O -2.62 0.00 -2.15", "O 1.32 -2.29 2.15", "O 1.31 -2.26 -2.15"], "landing_from_above": ["Ag 0.00 0.00 4.10", "Si 0.00 3.04 1.61", "O 0.00 3.04 0.00", "Si 0.00 3.04 -1.61", "Si 2.63 1.52 1.61", "O 2.63 1.52 0.00", "Si 2.63 1.52 -1.61", "O 1.31 2.27 2.15", "O 1.31 2.27 -2.15", "O 2.64 0.00 2.15", "O 2.64 0.00 -2.15", "O -1.32 2.29 2.15", "O -1.32 2.29 -2.15", "Si -2.63 -1.52 1.61", "O -2.63 -1.52 0.00", "Si -2.63 -1.52 -1.61", "Si 0.00 -3.04 1.61", "O 0.00 -3.04 0.00", "Si 0.00 -3.04 -1.61", "O -1.32 -2.29 2.15", "O -1.32 -2.29 -2.15", "O -2.62 0.00 2.15", "O -2.62 0.00 -2.15", "O 1.31 -2.27 2.15", "O 1.31 -2.27 -2.15"], "deepest_minimum": ["Ag 0.00 0.00 -0.01", "Si 0.00 3.04 1.61", "O 0.00 3.08 0.00", "Si 0.00 3.04 -1.61", "Si 2.64 1.52 1.61", "O 2.67 1.54 0.00", "Si 2.64 1.52 -1.61", "O 1.33 2.31 2.14", "O 1.30 2.25 -2.14", "O 2.61 0.00 2.14", "O 2.68 0.00 -2.14", "O -1.31 2.26 2.14", "O -1.34 2.32 -2.14", "Si -2.64 -1.52 1.61", "O -2.67 -1.54 0.00", "Si -2.64 -1.52 -1.61", "Si 0.00 -3.04 1.61", "O 0.00 -3.08 0.00", "Si 0.00 -3.04 -1.61", "O -1.30 -2.26 2.14", "O -1.34 -2.32 -2.14", "O -2.67 0.00 2.14", "O -2.60 0.00 -2.15", "O 1.34 -2.31 2.14", "O 1.30 -2.25 -2.15"], "top_of_the_path": ["Ag 0.00 0.00 2.34", "Si -0.01 3.06 1.61", "O 0.00 3.05 0.00", "Si 0.00 3.04 -1.61", "Si 2.64 1.53 1.61", "O 2.64 1.53 0.00", "Si 2.63 1.52 -1.61", "O 1.35 2.34 2.16", "O 1.31 2.28 -2.14", "O 2.70 0.01 2.16", "O 2.63 0.00 -2.14", "O -1.36 2.34 2.16", "O -1.32 2.28 -2.14", "Si -2.64 -1.53 1.61", "O -2.64 -1.53 0.00", "Si -2.63 -1.52 -1.61", "Si 0.01 -3.06 1.61", "O 0.00 -3.05 0.00", "Si 0.00 -3.04 -1.61", "O -1.35 -2.34 2.16", "O -1.32 -2.28 -2.14", "O -2.70 -0.01 2.16", "O -2.63 0.00 -2.14", "O 1.36 -2.34 2.16", "O 1.32 -2.28 -2.14"]}, "run_times": ["relaxation with r²SCAN+rVV10 in our DFT code (12 atoms): 12 s on 8 vCPUs (AMD EPYC).", "starting structures, relaxed by the learned potential PET-MAD-S 1.6 (84 atoms): 62 s on 4 vCPUs (AMD EPYC).", "r²SCAN+rVV10 relaxations in our DFT code, with searches for lower electronic states, 7 runs (84 to 85 atoms): 29 to 156 s each on 16 vCPUs (AMD EPYC).", "a search for resting places and paths, by the learned potential PET-MAD-S 1.6 (85 atoms): 200 s on 8 vCPUs (Intel Xeon).", "r²SCAN+rVV10 climbing elastic band in our DFT code, with a search for lower electronic states at its top (85 atoms): 812 s on 16 vCPUs (AMD EPYC).", "single points in our DFT code, with searches for lower electronic states, by r²SCAN+rVV10, rev-vdW-DF2, RPBE, 5 runs (1 to 85 atoms): 50 to 204 s each on 16 vCPUs (AMD EPYC).", "HSE06+rVV10 single point in our DFT code, started from r²SCAN+rVV10's, with searches for lower electronic states, 5 runs (1 to 85 atoms): 18 to 25 s each on one H200.", "single points in our DFT code, with searches for lower electronic states, by r²SCAN+rVV10 (84 atoms): 36 s on 16 vCPUs (AMD EPYC).", "r²SCAN+rVV10 relaxation of the solid metal in our DFT code (1 atoms): 17 s on 8 vCPUs (AMD EPYC)."]}